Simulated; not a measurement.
{"formula": "Sm3Ru", "space_group": "Pnma", "property": "optical response and colour of a metal", "method": {"name": "r²SCAN", "program": "our DFT code", "known_error": "In our tests on 21 metals, its reflectance near 633 nm missed the measured one by 4 percentage points in the median, but by 19 to 28 in copper, TiN and AuAl₂, and in an earlier test by 38 in VN."}, "notes": ["The spectrum is that of independent particles, without local fields or spin–orbit coupling. The free electrons' damping isn't calculated, but taken as 0.1 eV. The transitions between bands are smeared by 0.1 eV, and their lifetimes, which would smooth peaks and dips, are left out.", "A reflectance is a flat surface's at normal incidence, and the colour is that of its mirror reflection in daylight. They and ε are means over polarisations. The film is free-standing and has that mean ε, and the sunlight is AM1.5G. The sphere is far smaller than the wavelength, and a value for a range is a mean over photon energy. The dip is the lowest clear local minimum from 390 to 750 nm, and its place is only rough.", "The 4f electrons of Sm are held in the core, so every transition from or to them is missing.", "The lowest plasmon is taken as the first energy at which ε₁ rises through zero with an ε₂ under 2, or under 5 if that zero is sharp. The strongest peak of energy loss can lie far higher. Over 8 eV ε₁ often grazes zero, so the plasmon can be many eV wide, and another zero could have counted. Its energy hasn't been tested against measurement.", "The remaining notes are on the crystal's structure and ground state.", "Sm is calculated as trivalent, with its 4f electrons held in the core, so their moment and levels are left out. Its PAW file is pslibrary's, regenerated with an added f projector that was set by agreement with VASP."], "structure": {"cell": {"a": 7.336, "b": 9.494, "c": 6.463}, "sites": [["Sm", "4c", 0.0468, 0.25, 0.1394], ["Sm", "8d", 0.1758, 0.0675, 0.6727], ["Ru", "4c", 0.389, 0.25, 0.9603]], "relaxed_in": "r²SCAN", "starting_structure": "a calculated one from the Materials Project"}, "values": {"unscreened_plasma_energy_of_free_electrons_eV": 1.9, "least_unscreened_plasma_energy_over_polarisations_eV": 1.76, "polarisation_of_plasmon_and_onset": "along a", "lowest_plasmon_eV": 12.39, "interband_onset_eV": null, "reflectance_percent": {"450 nm": 58, "550 nm": 56, "633 nm": 54, "650 nm": 54}, "permittivity_at_633_nm": {"ε1": 2.3, "ε2": 23}, "dip_in_reflectance": {"wavelength_nm": 620, "reflectance_percent": 54}, "interband_ε2": {"0.5 eV": 74, "0.75 eV": 54, "1 eV": 42, "1.25 eV": 29, "1.5 eV": 26, "2 eV": 23, "3 eV": 16, "5 eV": 4.8}, "colour_CIELAB": {"L*": 79, "a*": -1, "b*": -2, "C*": 3}, "sunlight_absorbed_by_an_opaque_piece_percent": 41, "daylight_through_a_10_nm_film_percent": 19, "width_of_hyperbolic_range_eV": 0.0, "absorption_of_a_small_sphere_in_water_um2_per_um3": {"400 to 700 nm": 13, "700 to 1350 nm": 5.0}, "mean_interband_ε2_from_800_to_2500_nm": 42}, "ground_state": {"method": "r²SCAN", "program": "our DFT code", "energy_above_hull_meV_per_atom": 0, "magnetic_order_without_4f_moments": "none"}, "notes_on_the_results": {"notes": ["The free electrons' plasma energy is 1.90 eV (2.0 along a, 1.9 along b and 1.8 along c). The plasmon is given for light polarised along a, where the crystal conducts best. That polarisation's ε₁ first rises through zero at 0.31 eV, but with an ε₂ of 104 that is too damped to count as a plasmon. The lowest zero that is sharp, or has little loss, is the plasmon at 12.39 eV.", "For light polarised along a, the ε₂ of the transitions between bands is already over 1 at 0.3 eV, the lowest energy that is looked at, so no onset is given. A clear window, in which it stays under 1 just above the plasmon, is looked for only where the plasmon lies under 5 eV.", "At 633 nm, depending on the polarisation, it reflects 58% along a, 51% along b and 52% along c, a contrast of 7 points.", "The absorption of a small sphere of it in water has no strong, clear peak between 0.5 and 5 eV, but rises to 108 μm² per μm³ by 5 eV. The sphere's plasmon needs ε₁ near −3.5 and a small ε₂.", "From 0.3 eV, the lowest energy that is looked at, to 0.95 eV, ε₁ is negative for one polarisation and positive for another, and that is the widest of several such stretches. But to count as hyperbolic it has to be larger in size than ε₂ in both, and no such range is 0.05 eV wide. Within that stretch it comes nearest at 0.68 eV, where ε is 13 + 61i along a, 6.1 + 47i along b and −7.5 + 63i along c."]}, "run_times": {"this_property": ["Our DFT code, r²SCAN single point with independent-particle optics (16 atoms, 144 k-points, 202 empty bands): 37 min on 16 vCPUs (AMD EPYC)."]}}